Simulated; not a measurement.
{"formula": "RbLiTiO3", "space_group": "Cmcm", "property": "Bader charges", "method": {"name": "r²SCAN, with Bader's analysis of the density", "program": "our DFT code", "known_error": "In our tests on over 100 crystals, our DFT code's and VASP's mean charges of an element differed by 0.01 e in the median, and by about 0.3 e at most, in perchlorates, where our DFT code's match a calculation with all the electrons."}, "notes": ["Sites are numbered by element in the order of the structure's list, and are given only where an element's atoms differ by 0.05 e or more.", "A Bader charge is not an oxidation state: in a salt it's usually smaller, and in an alloy it also counts how the atoms share the space.", "Our own script averages the atoms' charges, and gives any maximum of the density on a bond between two like atoms of a non-metal or metalloid to those atoms.", "The remaining notes are on the crystal's structure and ground state.", "In a wide-gap oxide of Ti, V, Nb, Ta, Mo or W, the gap in r²SCAN is typically 0 to 15% below the measured edge of absorption, by our tests."], "structure": {"cell": {"a": 5.619, "b": 10.271, "c": 5.485}, "sites": [["Rb", "4c", 0, 0.2305, 0.25], ["Li", "4c", 0, 0.9299, 0.25], ["Ti", "4c", 0, 0.5552, 0.25], ["O", "4c", 0, 0.7254, 0.25], ["O", "8e", 0.2717, 0, 0]], "relaxed_in": "r²SCAN", "starting_structure": "a calculated one, made by putting other elements into a structure from the Materials Project or the Crystallography Open Database and relaxing it with the learned potential PET-OMat"}, "values": {"mean_charges_e": {"Rb": 0.82, "Li": 0.91, "Ti": 2.21, "O": -1.31}, "charges_of_unlike_sites_e": {"O1": -1.24, "O2": -1.35}, "mean_basin_volumes_Å3": {"Rb": 21.8, "Li": 3.4, "Ti": 7.5, "O": 15.5}}, "ground_state": {"method": "r²SCAN", "program": "our DFT code", "energy_above_hull_meV_per_atom": 25, "magnetic_order": "none"}, "notes_on_the_results": {"notes": ["The remaining notes are on the crystal's structure and ground state.", "The crystal's relaxation began in space group C2/c with 12 atoms in the primitive cell, and ended within 0.03 Å of the higher symmetry of space group Cmcm."]}, "run_times": {"this_property": ["Our DFT code, r²SCAN single point with Bader charges (12 atoms, 256 k-points): 42 s on 4 vCPUs (Intel Xeon)."]}}